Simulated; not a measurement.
{"formula": "RbPbMnBr5", "space_group": "C2/c", "property": "effective masses", "method": {"name": "r²SCAN+U+rVV10 without spin–orbit coupling or phonons, as the bare bands' conductivity masses, averaged over each edge's carriers at 300 K", "program": "The DFT code and BoltzTraP2 26.3.1", "known_error": "We have no test on magnets, whose masses depend strongly on the functional and the U."}, "notes": ["A carrier's mass is the harmonic mean over directions.", "The distance to the next band is the least at one k-point, among the states within 0.1 eV of the edge.", "Spin–orbit coupling on its heavy atoms can change the masses markedly.", "The moments are held in their order, which a real crystal may have lost at 300 K. Another order, even of nearly the same energy, can halve or double a heavy mass.", "These masses can depend strongly on the U, and with the same U two codes differed by a quarter in one of our tests. Real carriers in such a crystal may hop as small polarons, which are left out.", "Coordinates of k are in the reciprocal axes of the conventional cell.", "The remaining notes are on the crystal's structure and ground state.", "In our tests on five chlorides and bromides, the gap in r²SCAN with a U was up to 1.5 eV too narrow.", "With spin–orbit coupling a gap in r²SCAN+U+rVV10 is usually too narrow, so it needn't be nearer the real one than the gap without.", "r²SCAN+U+rVV10 can choose the wrong magnetic order, or give one to a crystal that really has none."], "values": {"electron_mass_mₑ": 1.9, "electron_masses_by_direction_mₑ": {"at 5° from the normal to the ab plane": 1.8, "along b": 1.9, "at 5° from a": 2.1}, "electron_density_of_states_mass_mₑ": 1.8, "effective_density_of_conduction_states_at_300_K_per_cm3": 5.9e+19, "conduction_bottom_at": "Γ", "distance_to_the_next_conduction_band_of_its_spin_eV": 0.16, "hole_mass_mₑ": 1.8, "hole_masses_by_direction_mₑ": {"at 3° from c": 0.68, "along b": 8.7, "at 3° from the normal to the bc plane": 11}, "hole_density_of_states_mass_mₑ": 2.8, "effective_density_of_valence_states_at_300_K_per_cm3": 1.2e+20, "valence_top_at": "zone-boundary point k = (0, 1, 0)", "distance_to_the_next_valence_band_of_its_spin_eV": 0.24}, "structure": {"cell": {"a": 9.514, "b": 13.003, "c": 10.328, "beta": 113.12}, "sites": [["Rb", "4e", 0, 0.3585, 0.25], ["Pb", "4a", 0, 0, 0], ["Mn", "4e", 0, 0.6847, 0.25], ["Br", "4e", 0, 0.1031, 0.25], ["Br", "8f", 0.1284, 0.2097, 0.625], ["Br", "8f", 0.1741, 0.4279, 0.9493]], "relaxed_in": "r²SCAN+U+rVV10 (U = 1.7 eV on Mn)", "starting_structure": "a calculated one from the Alexandria database"}, "ground_state": {"method": "r²SCAN+U+rVV10", "program": "dft", "energy_above_hull_meV_per_atom": 74, "magnetic_order": "antiferromagnetic"}, "run_times": {"this_property": ["r²SCAN+U+rVV10 single point with band energies, 5 runs (16 atoms, 84 k-points, spin-polarised): from 59 s (bands at 33 k-points) to 4.3 min (bands at 320 k-points) on 16 vCPUs, summing to 11 min.", "BoltzTraP2, band interpolation and Boltzmann transport (16 atoms, 10 bands, 486 irreducible k-points): 4 s on 4 vCPUs (Intel Xeon).", "Together these used 2.9 vCPU-hours."]}}